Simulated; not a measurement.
{"formula": "ThGeTe", "space_group": "I4/mmm", "property": "relaxed structure and formation energy", "method": {"name": "r²SCAN+rVV10", "program": "our DFT code", "known_error": "On compounds with a large volume per atom in our tests, it missed measured formation enthalpies by 0.06 eV per atom and volumes by 1.7% on average. Its competing phases and elements may have used any of our builds. Put on one zero, their energies agreed within 0.13 meV per atom in nine of ten, but about one magnetic run in fifty ended in another state."}, "notes": ["A learned potential took the relaxation's first steps, and DFT finished it. No distortion of lower symmetry was looked for, except any that an order of spins or orbitals brings, so the crystal may be unstable against one.", "The values with spin–orbit coupling rest on a further run, with no atom moved. All the others leave it out. In our tests on ThN and ThTe, the coupling raised the formation energy by 0.01 eV per atom in our DFT code, but by 0.06 and 0.03 in VASP.", "The hull is built from a list of measured and predicted phases of these elements, in the same method. Most of those were relaxed by a learned potential and then loosely by DFT, which in a few left the potential's cell as it was.", "In our tests the cohesive energies of Th to Cm missed by up to 1 eV per atom.", "The states at the Fermi level are averaged over about 0.1 eV.", "The formation energy is relative to fcc Th, diamond Ge and trigonal Te.", "A real form can lie above another if it is made at high pressure or temperature. DFT can also misrank two forms, as r²SCAN puts rutile above anatase, and hcp Co above bcc.", "Thorium has no stable isotope, so this crystal is radioactive."], "values": {"formation_energy_eV_per_atom": -1.15, "energy_above_hull_meV_per_atom": 9, "cohesive_energy_eV_per_atom": 5.46, "band_gap_eV": 0.0, "states_at_fermi_level_per_eV_per_atom": 0.2, "unenhanced_sommerfeld_coefficient_mJ_per_K2_per_mol_of_atoms": 0.46, "density_g_per_cm3": 8.84, "volume_Å3_per_atom": 27.08, "magnetic_order": "none", "formation_energy_with_spin_orbit_eV_per_atom": -1.146, "band_gap_with_spin_orbit_eV": 0.0, "states_at_fermi_level_with_spin_orbit_per_eV_per_atom": 0.2, "dimensions_of_bonding": 3, "is_polar": false, "nearest_neighbours_Å": {"Ge–Ge": 2.98, "Th–Ge": 3.08, "Th–Te": 3.22}, "neighbours": {"Th": "4 Ge at 3.08 Å and 5 Te (4 at 3.22 and 1 at 3.44 Å)", "Ge": "4 Ge at 2.98 Å and 4 Th at 3.08 Å", "Te": "5 Th (4 at 3.22 and 1 at 3.44 Å) [TeTh₅ square pyramid]"}, "lowest_mixture_of_other_formulas": [{"formula": "Th7Te12", "space_group": "P-6", "share_of_atoms": 0.528, "formation_energy_eV_per_atom": -1.46, "structure_is_from": "the Materials Project"}, {"formula": "ThGe2", "space_group": "Cmmm", "share_of_atoms": 0.417, "formation_energy_eV_per_atom": -0.69, "structure_is_from": "the Materials Project"}, {"formula": "Ge", "share_of_atoms": 0.056}], "energy_above_that_mixture_meV_per_atom": -92}, "measured": ["Measured on ThGeTe (tetragonal): density 8.97 g/cm³ (powder, X-ray density)."], "structure": {"cell": {"a": 4.217, "c": 18.27}, "sites": [["Th", "4e", 0, 0, 0.1227], ["Ge", "4c", 0, 0.5, 0], ["Te", "4e", 0, 0, 0.3111]], "relaxed_in": "r²SCAN+rVV10", "before_relaxation": {"source": "a calculated one from the Materials Project", "space_group": "I4/mmm", "cell": {"a": 4.231, "c": 18.415}, "sites": [["Th", "4e", 0, 0, 0.1222], ["Ge", "4c", 0, 0.5, 0], ["Te", "4e", 0, 0, 0.3112]]}}, "notes_on_the_results": {"notes": ["Through its 5 Te, Th shares edges with 8 Th, and corners with 4 Th (Th–Te–Th 136°). That count leaves out Ge.", "The crystal lies 9 meV per atom above another structure of this formula, one from our own calculations in space group Imm2. That structure has a formation energy of −1.159 eV per atom and 27.1 Å³ per atom, and is listed with 6 atoms in its primitive cell. On its own mesh of k-points, that structure's gap is zero in r²SCAN+rVV10.", "The relaxed crystal is itself among the listed phases, one from the Materials Project, and the Materials Project or the COD lists a sample in its space group.", "No lower state came from starting with parallel spins.", "It has no gap, as the valence and conduction bands overlap, by at least 0.56 eV.", "With spin–orbit coupling it has no gap, as the valence and conduction bands overlap by at least 0.56 eV. Without it there is none, as they overlap by at least 0.56 eV. The two overlaps come from different k-points, so a change in them needn't all be the coupling's."]}, "run_times": {"relaxation_and_ground_state": ["Our DFT code, r²SCAN+rVV10 single point, 5 runs (6 atoms): from 8 s (243 k-points, light settings) to 12 s (576 k-points) on 4 vCPUs (AMD EPYC), summing to 51 s.", "Our DFT code, r²SCAN+rVV10 relaxation (6 atoms, 243 k-points, 6 steps): 17 s on 4 vCPUs (AMD EPYC).", "Our DFT code, r²SCAN+rVV10 relaxation (6 atoms, 576 k-points, 5 steps): 10 s on 16 vCPUs (AMD EPYC).", "Our DFT code, r²SCAN+rVV10 single point with band energies, 2 runs (6 atoms, 400 k-points): 8 s (bands at 157 k-points) and 9 s (bands at 388 k-points) on 16 vCPUs (AMD EPYC).", "Our DFT code, r²SCAN+rVV10 single point with band energies (6 atoms, 400 k-points, bands at 12 k-points): 9 s on 4 vCPUs (AMD EPYC).", "Our DFT code, r²SCAN+rVV10 single point with density of states (6 atoms, 147 k-points, 1,176-point k-mesh for the density of states): 11 s on 4 vCPUs (AMD EPYC).", "Our DFT code, r²SCAN+rVV10+SOC single point with density of states (6 atoms, 147 k-points, 1,176-point k-mesh for the density of states): 15 s on 16 vCPUs (AMD EPYC).", "Our DFT code, r²SCAN+rVV10+SOC single point with band energies (6 atoms, 147 k-points, bands at 11 k-points): 10 s on 16 vCPUs (AMD EPYC).", "Together these used 20 vCPU-minutes."]}}